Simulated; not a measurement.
{"formula": "CaAl2O4", "space_group": "P2_1", "property": "Pockels effect", "method": {"name": "r²SCAN perturbation theory for χ⁽²⁾, the Raman tensors, the Born charges and the vibrations at Γ, in a clamped cell at 0 K and at low optical frequency", "program": "The DFT code, with our own scripts for combining those by Veithen, Gonze and Ghosez's formula", "known_error": "In our tests on ten bulk crystals with gaps over 1.5 eV in r²SCAN, a main entry was typically 16% from the measured one and 0.6 to 1.3 times it, but three or four times off against films of AlN and GaN, and other entries were rougher."}, "notes": ["r is in Voigt's notation, with x along a, y along b and z normal to both. Symmetry gives the entries that aren't listed, and all change sign in the inverted crystal.", "Each largest value is over all polarisations of the light and directions of the field. The field's sense, which isn't given, is the one that makes r positive, and its parts' signs follow that.", "A field E changes the refractive index n by −n³rE/2.", "The electrons' and the ions' parts are given for the six largest entries only.", "The remaining notes are on the crystal's structure and ground state.", "The gap in r²SCAN is typically 20 to 30% too narrow, by our tests."], "caution": "The crystal's structure or ground state is in some doubt; see the notes after the results.", "values": {"largest_r_pm_per_V": 1.31, "largest_n3r_pm_per_V": 6.03, "largest_n3r_over_the_permittivity_along_the_field_pm_per_V": 0.6, "of_the_largest_r": {"light_polarised": "along b", "field": "along b", "electrons_part_pm_per_V": 0.08, "ions_part_pm_per_V": 1.23, "clamped_permittivity_along_the_field": 10.2, "vibrations_that_give_most": [{"frequency_cm-1": 93, "part_pm_per_V": 0.72, "kinetic_energy": "72% on O and 19% on Al"}]}, "of_the_largest_n3r_over_the_permittivity": {"light_polarised": "at θ = 70° from z and φ = 114° from x", "field": "at θ = 83° from z and φ = 71° from x", "refractive_index": 1.663, "r_pm_per_V": 1.28, "electrons_part_pm_per_V": 0.07, "ions_part_pm_per_V": 1.21, "clamped_permittivity_along_the_field": 9.82, "vibrations_that_give_most": [{"frequency_cm-1": 93, "part_pm_per_V": 0.62, "kinetic_energy": "72% on O and 19% on Al"}]}, "r_pm_per_V": {"r22": -1.31, "r12": -0.75, "r32": -0.59, "r52": 0.55, "r41": -0.2, "r61": 0.17, "r43": -0.07, "r63": -0.02}, "electrons_parts_pm_per_V": {"r22": -0.08, "r12": 0.02, "r32": -0.07, "r52": -0.02, "r41": -0.02, "r61": 0.02}, "ions_parts_pm_per_V": {"r22": -1.23, "r12": -0.77, "r32": -0.52, "r52": 0.56, "r41": -0.18, "r61": 0.16}, "refractive_indices_for_light_polarised": {"at θ = 23° from z and φ = 180° from x": 1.658, "along b": 1.664, "at θ = 67° from z and φ = 0° from x": 1.672}}, "measured": ["Measured on CaAl2O4 (P21/c): refractive index 1.643 (at 589 nm, single value).", "Measured on CaAl2O4 (P21/c): refractive index 1.643 (at 589 nm)."], "structure": {"cell": {"a": 5.072, "b": 8.63, "c": 8.19, "beta": 94.89}, "sites": [["Ca", "2a", 0.2027, 0, 0.0306], ["Ca", "2a", 0.2625, 0.0062, 0.4693], ["Al", "2a", 0.1997, 0.6792, 0.3208], ["Al", "2a", 0.2105, 0.683, 0.7125], ["Al", "2a", 0.2857, 0.343, 0.8149], ["Al", "2a", 0.2817, 0.3528, 0.2034], ["O", "2a", 0.0591, 0.8145, 0.8369], ["O", "2a", 0.08, 0.4966, 0.7399], ["O", "2a", 0.0911, 0.1743, 0.8142], ["O", "2a", 0.0943, 0.7347, 0.5117], ["O", "2a", 0.3624, 0.5008, 0.3451], ["O", "2a", 0.3806, 0.4105, 0.0135], ["O", "2a", 0.4155, 0.8289, 0.2747], ["O", "2a", 0.4406, 0.1765, 0.2632]], "relaxed_in": "r²SCAN", "starting_structure": "a guess, made by putting other elements into another crystal's structure, and relaxing or resizing it with learned potentials"}, "ground_state": {"method": "r²SCAN", "program": "dft", "energy_above_hull_meV_per_atom": 15, "magnetic_order": "none"}, "notes_on_the_results": {"notes": ["The electrons' response keeps r²SCAN's own gap, which is about 5.0 eV on its k-mesh, though a mesh can miss the band edges. The cell is clamped, as above its acoustic resonances, so the part that a piezoelectric strain adds is left out.", "The product n³r is largest for about the same light and field as r.", "The remaining notes are on the crystal's structure and ground state.", "The crystal lies 15 meV per atom above another structure of this formula, one from the Materials Project in space group P2_1/m."]}, "run_times": {"this_property": ["r²SCAN DFPT Raman tensors and χ⁽²⁾ with their ground state (28 atoms, 12 k-points, 45-point k-mesh for the density and further k-points of its own for the field's response): 2.2 min on 16 vCPUs (Intel Xeon).", "r²SCAN DFPT Γ-point phonons, permittivity and Born charges with their ground state (28 atoms, 36 k-points, further k-points of its own for the field's response): 78 s on 16 vCPUs (AMD EPYC).", "Together these used 56 vCPU-minutes."]}}